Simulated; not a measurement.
{"material": "amorphous Ti₀.₉Sr₀.₁O₁.₉ on GaN", "family": "amorphous insulators on GaN and silicon carbide", "design": {"channel": "GaN", "host": "Ti", "guest": "Sr", "share": 0.1, "nitrogen": 0}, "what": "one periodic stack of amorphous Ti₀.₉Sr₀.₁O₁.₉ and GaN(0001), with two interfaces", "formula": "Ga120Sr4Ti34H18N120O81", "method": "Quenched from the melt with the learned potential PET-MAD, and partly relaxed in r²SCAN with the channel's inner planes held. The barriers use this stack's line-up, HSE06 edges for the channel, and dielectric-dependent PBE0 edges for the vibrating glass. The channel is two mirrored halves, whose backs are capped with hydrogen and face each other across a gap.", "check_against_measurements": {"summary": "Barriers for holes were compared with 18 photoemission values from three groups, mostly of simple oxides on GaN. A change of insulator within one group's values was 0.63 eV off, against 1.03 eV for predicting no change, but among the metal oxides alone it was hardly better than predicting no change. Barriers for electrons failed the same check (1.6 eV off, no better than no change), and oxynitrides, the interface's own dipole and the other properties are unchecked.", "properties": {"barrier for holes": {"bar": "missed, with an error in a change of 0.63 eV, where 0.5 was allowed and predicting no change gives 1.03", "least_change_taken_as_resolved": "0.65 eV"}}, "failed": {"barrier for electrons": "an error in a change of 1.63 eV, against a bar of 0.50 and 1.60 for predicting no change"}}, "known_limit": "Against 12 measured cases on GaN and SiC, ten of this method's conduction edges were within about 0.8 eV, as often high as low. MgO's was about 3 eV too low, and that of an oxide of Al and Ti 1.5 eV too high. So a change in the barrier for electrons between insulators was no better than predicting none.", "caveats": ["By our own rule, a cell is partly crystallised if its cations' strongest Bragg peak is over half a perfect crystal's. Glassy ones have 0.15 to 0.4 of it, and some lie between.", "The hybrid's gaps of these glasses can miss those of real films by about 2 eV either way. Silica's is 9.9 eV against a measured 8.9 (Afanas'ev and Stesmans, 2000), and MgO's barriers on GaN are 2.3 eV for holes and 0.1 for electrons, against a measured 1.2 and 2.8 (Supardan and colleagues, 2019)."], "against_photoemission": "This very pair wasn't compared. In the check's TiO₂ on GaN, the insulator's conduction edge over the channel's valence edge is 0.53 eV above one group's measured value, and the barrier for holes is 0.34 eV above one group's measured value. This design may miss by another amount.", "quench_ps": 14.7, "partly_crystallised": false, "strongest_bragg_peak_of_the_cations": 0.283, "barriers_ev": {"electrons": 0.36, "holes": 1.111}, "r2scan_gap_at_one_k_point_ev": 2.308, "largest_force_left_ev_angstrom": 0.085, "structure_from_learned_potential": {"lattice_angstrom": [[9.567, 5.524, 0.0], [-9.567, 5.524, 0.0], [0.0, 0.0, 45.763]], "sites_fractional": [["Ga", 0.0008, 0.5059, 0.6135], ["Ga", 0.1686, 0.8341, 0.6132], ["Ga", 0.9994, 0.0014, 0.6124], ["Ga", 0.1673, 0.3355, 0.6115], ["Ga", 0.3282, 0.6627, 0.6137], ["Ga", 0.3307, 0.1686, 0.613], ["Ga", 0.5011, 0.5013, 0.6118], ["Ga", 0.6579, 0.8312, 0.6164], ["Ga", 0.5018, 0.005, 0.612], ["Ga", 0.6685, 0.3372, 0.6107], ["Ga", 0.8323, 0.6673, 0.6137], ["Ga", 0.8369, 0.1701, 0.6117], ["N", 0.1677, 0.6685, 0.5982], ["N", 0.3337, 0.0038, 0.5992], ["N", 0.1648, 0.1675, 0.598], ["N", 0.3353, 0.501, 0.5986], ["N", 0.4946, 0.8331, 0.6001], ["N", 0.4986, 0.3321, 0.5986], ["N", 0.6669, 0.6714, 0.5995], ["N", 0.8282, 0.9967, 0.6004], ["N", 0.6696, 0.1705, 0.5977], ["N", 0.8342, 0.5036, 0.5984], ["N", 0.9999, 0.8338, 0.6], ["N", 0.0023, 0.3391, 0.599], ["Ga", 0.1671, 0.6669, 0.5563], ["Ga", 0.3332, 0.0004, 0.5565], ["Ga", 0.1666, 0.1667, 0.556], ["Ga", 0.3338, 0.5005, 0.5562], ["Ga", 0.4994, 0.8328, 0.557], ["Ga", 0.4994, 0.3328, 0.5561], ["Ga", 0.6672, 0.6681, 0.5569], ["Ga", 0.8318, 0.9986, 0.557], ["Ga", 0.667, 0.1671, 0.5557], ["Ga", 0.8342, 0.501, 0.5561], ["Ga", 0.0001, 0.833, 0.5568], ["Ga", 0.0004, 0.3347, 0.5563], ["N", 0.0, 0.5, 0.5424], ["N", 0.1667, 0.8333, 0.5424], ["N", 0.0, 0.0, 0.5424], ["N", 0.1667, 0.3333, 0.5424], ["N", 0.3333, 0.6667, 0.5424], ["N", 0.3333, 0.1667, 0.5424], ["N", 0.5, 0.5, 0.5424], ["N", 0.6667, 0.8333, 0.5424], ["N", 0.5, 0.0, 0.5424], ["N", 0.6667, 0.3333, 0.5424], ["N", 0.8333, 0.6667, 0.5424], ["N", 0.8333, 0.1667, 0.5424], ["Ga", 0.0, 0.5, 0.4996], ["Ga", 0.1667, 0.8333, 0.4996], ["Ga", 0.0, 0.0, 0.4996], ["Ga", 0.1667, 0.3333, 0.4996], ["Ga", 0.3333, 0.6667, 0.4996], ["Ga", 0.3333, 0.1667, 0.4996], ["Ga", 0.5, 0.5, 0.4996], ["Ga", 0.6667, 0.8333, 0.4996], ["Ga", 0.5, 0.0, 0.4996], ["Ga", 0.6667, 0.3333, 0.4996], ["Ga", 0.8333, 0.6667, 0.4996], ["Ga", 0.8333, 0.1667, 0.4996], ["N", 0.1667, 0.6667, 0.4856], ["N", 0.3333, 1.0, 0.4856], ["N", 0.1667, 0.1667, 0.4856], ["N", 0.3333, 0.5, 0.4856], ["N", 0.5, 0.8333, 0.4856], ["N", 0.5, 0.3333, 0.4856], ["N", 0.6667, 0.6667, 0.4856], ["N", 0.8333, 1.0, 0.4856], ["N", 0.6667, 0.1667, 0.4856], ["N", 0.8333, 0.5, 0.4856], ["N", 0.0, 0.8333, 0.4856], ["N", 1.0, 0.3333, 0.4856], ["Ga", 0.1667, 0.6667, 0.4428], ["Ga", 0.3333, 1.0, 0.4428], ["Ga", 0.1667, 0.1667, 0.4428], ["Ga", 0.3333, 0.5, 0.4428], ["Ga", 0.5, 0.8333, 0.4428], ["Ga", 0.5, 0.3333, 0.4428], ["Ga", 0.6667, 0.6667, 0.4428], ["Ga", 0.8333, 1.0, 0.4428], ["Ga", 0.6667, 0.1667, 0.4428], ["Ga", 0.8333, 0.5, 0.4428], ["Ga", 0.0, 0.8333, 0.4428], ["Ga", 1.0, 0.3333, 0.4428], ["N", 0.0, 0.5, 0.4289], ["N", 0.1667, 0.8333, 0.4289], ["N", 0.0, 0.0, 0.4289], ["N", 0.1667, 0.3333, 0.4289], ["N", 0.3333, 0.6667, 0.4289], ["N", 0.3333, 0.1667, 0.4289], ["N", 0.5, 0.5, 0.4289], ["N", 0.6667, 0.8333, 0.4289], ["N", 0.5, 0.0, 0.4289], ["N", 0.6667, 0.3333, 0.4289], ["N", 0.8333, 0.6667, 0.4289], ["N", 0.8333, 0.1667, 0.4289], ["Ga", 0.0, 0.5, 0.3861], ["Ga", 0.1667, 0.8333, 0.3861], ["Ga", 0.0, 0.0, 0.3861], ["Ga", 0.1667, 0.3333, 0.3861], ["Ga", 0.3333, 0.6667, 0.3861], ["Ga", 0.3333, 0.1667, 0.3861], ["Ga", 0.5, 0.5, 0.3861], ["Ga", 0.6667, 0.8333, 0.3861], ["Ga", 0.5, 0.0, 0.3861], ["Ga", 0.6667, 0.3333, 0.3861], ["Ga", 0.8333, 0.6667, 0.3861], ["Ga", 0.8333, 0.1667, 0.3861], ["N", 0.1667, 0.6667, 0.3721], ["N", 0.3333, 1.0, 0.3721], ["N", 0.1667, 0.1667, 0.3721], ["N", 0.3333, 0.5, 0.3721], ["N", 0.5, 0.8333, 0.3721], ["N", 0.5, 0.3333, 0.3721], ["N", 0.6667, 0.6667, 0.3721], ["N", 0.8333, 1.0, 0.3721], ["N", 0.6667, 0.1667, 0.3721], ["N", 0.8333, 0.5, 0.3721], ["N", 0.0, 0.8333, 0.3721], ["N", 1.0, 0.3333, 0.3721], ["H", 0.3333, 1.0, 0.3498], ["H", 0.1667, 0.1667, 0.3498], ["H", 0.3333, 0.5, 0.3498], ["H", 0.5, 0.8333, 0.3498], ["H", 0.6667, 0.6667, 0.3498], ["H", 0.6667, 0.1667, 0.3498], ["H", 0.8333, 0.5, 0.3498], ["H", 0.0, 0.8333, 0.3498], ["H", 1.0, 0.3333, 0.3498], ["Ga", 0.0012, 0.4993, 0.0006], ["Ga", 0.1665, 0.8354, 0.999], ["Ga", 0.9979, 0.0004, 0.9999], ["Ga", 0.1693, 0.3354, 0.0006], ["Ga", 0.3354, 0.6662, 0.999], ["Ga", 0.3343, 0.1639, 0.0008], ["Ga", 0.4992, 0.5018, 0.0009], ["Ga", 0.6666, 0.8367, 0.0004], ["Ga", 0.4975, 0.9975, 0.0004], ["Ga", 0.6659, 0.3349, 0.0002], ["Ga", 0.8361, 0.6702, 0.0006], ["Ga", 0.833, 0.1649, 0.0004], ["N", 0.1677, 0.6677, 0.0126], ["N", 0.3318, 0.9967, 0.0152], ["N", 0.167, 0.1659, 0.0133], ["N", 0.3351, 0.502, 0.0149], ["N", 0.4988, 0.8325, 0.0147], ["N", 0.5004, 0.3344, 0.014], ["N", 0.6681, 0.6696, 0.0138], ["N", 0.8334, 0.0015, 0.0149], ["N", 0.6652, 0.1677, 0.0132], ["N", 0.8335, 0.5011, 0.0141], ["N", 0.0007, 0.8352, 0.014], ["N", 0.0005, 0.3316, 0.0143], ["Ga", 0.1675, 0.6674, 0.056], ["Ga", 0.333, 0.999, 0.057], ["Ga", 0.1666, 0.1664, 0.0563], ["Ga", 0.3338, 0.5008, 0.057], ["Ga", 0.4997, 0.8329, 0.0567], ["Ga", 0.5002, 0.3335, 0.0567], ["Ga", 0.667, 0.6674, 0.0566], ["Ga", 0.8334, 0.0001, 0.057], ["Ga", 0.6663, 0.1666, 0.0564], ["Ga", 0.8334, 0.5002, 0.0567], ["Ga", 0.0006, 0.8338, 0.0566], ["Ga", 0.0002, 0.3329, 0.0568], ["N", 0.0, 0.5, 0.0707], ["N", 0.1667, 0.8333, 0.0707], ["N", 0.0, 0.0, 0.0707], ["N", 0.1667, 0.3333, 0.0707], ["N", 0.3333, 0.6667, 0.0707], ["N", 0.3333, 0.1667, 0.0707], ["N", 0.5, 0.5, 0.0707], ["N", 0.6667, 0.8333, 0.0707], ["N", 0.5, 0.0, 0.0707], ["N", 0.6667, 0.3333, 0.0707], ["N", 0.8333, 0.6667, 0.0707], ["N", 0.8333, 0.1667, 0.0707], ["Ga", 0.0, 0.5, 0.1135], ["Ga", 0.1667, 0.8333, 0.1135], ["Ga", 0.0, 0.0, 0.1135], ["Ga", 0.1667, 0.3333, 0.1135], ["Ga", 0.3333, 0.6667, 0.1135], ["Ga", 0.3333, 0.1667, 0.1135], ["Ga", 0.5, 0.5, 0.1135], ["Ga", 0.6667, 0.8333, 0.1135], ["Ga", 0.5, 0.0, 0.1135], ["Ga", 0.6667, 0.3333, 0.1135], ["Ga", 0.8333, 0.6667, 0.1135], ["Ga", 0.8333, 0.1667, 0.1135], ["N", 0.1667, 0.6667, 0.1275], ["N", 0.3333, 1.0, 0.1275], ["N", 0.1667, 0.1667, 0.1275], ["N", 0.3333, 0.5, 0.1275], ["N", 0.5, 0.8333, 0.1275], ["N", 0.5, 0.3333, 0.1275], ["N", 0.6667, 0.6667, 0.1275], ["N", 0.8333, 1.0, 0.1275], ["N", 0.6667, 0.1667, 0.1275], ["N", 0.8333, 0.5, 0.1275], ["N", 0.0, 0.8333, 0.1275], ["N", 1.0, 0.3333, 0.1275], ["Ga", 0.1667, 0.6667, 0.1703], ["Ga", 0.3333, 1.0, 0.1703], ["Ga", 0.1667, 0.1667, 0.1703], ["Ga", 0.3333, 0.5, 0.1703], ["Ga", 0.5, 0.8333, 0.1703], ["Ga", 0.5, 0.3333, 0.1703], ["Ga", 0.6667, 0.6667, 0.1703], ["Ga", 0.8333, 1.0, 0.1703], ["Ga", 0.6667, 0.1667, 0.1703], ["Ga", 0.8333, 0.5, 0.1703], ["Ga", 0.0, 0.8333, 0.1703], ["Ga", 1.0, 0.3333, 0.1703], ["N", 0.0, 0.5, 0.1842], ["N", 0.1667, 0.8333, 0.1842], ["N", 0.0, 0.0, 0.1842], ["N", 0.1667, 0.3333, 0.1842], ["N", 0.3333, 0.6667, 0.1842], ["N", 0.3333, 0.1667, 0.1842], ["N", 0.5, 0.5, 0.1842], ["N", 0.6667, 0.8333, 0.1842], ["N", 0.5, 0.0, 0.1842], ["N", 0.6667, 0.3333, 0.1842], ["N", 0.8333, 0.6667, 0.1842], ["N", 0.8333, 0.1667, 0.1842], ["Ga", 0.0, 0.5, 0.227], ["Ga", 0.1667, 0.8333, 0.227], ["Ga", 0.0, 0.0, 0.227], ["Ga", 0.1667, 0.3333, 0.227], ["Ga", 0.3333, 0.6667, 0.227], ["Ga", 0.3333, 0.1667, 0.227], ["Ga", 0.5, 0.5, 0.227], ["Ga", 0.6667, 0.8333, 0.227], ["Ga", 0.5, 0.0, 0.227], ["Ga", 0.6667, 0.3333, 0.227], ["Ga", 0.8333, 0.6667, 0.227], ["Ga", 0.8333, 0.1667, 0.227], ["N", 0.1667, 0.6667, 0.241], ["N", 0.3333, 1.0, 0.241], ["N", 0.1667, 0.1667, 0.241], ["N", 0.3333, 0.5, 0.241], ["N", 0.5, 0.8333, 0.241], ["N", 0.5, 0.3333, 0.241], ["N", 0.6667, 0.6667, 0.241], ["N", 0.8333, 1.0, 0.241], ["N", 0.6667, 0.1667, 0.241], ["N", 0.8333, 0.5, 0.241], ["N", 0.0, 0.8333, 0.241], ["N", 1.0, 0.3333, 0.241], ["H", 0.3333, 1.0, 0.2633], ["H", 0.1667, 0.1667, 0.2633], ["H", 0.3333, 0.5, 0.2633], ["H", 0.5, 0.8333, 0.2633], ["H", 0.6667, 0.6667, 0.2633], ["H", 0.6667, 0.1667, 0.2633], ["H", 0.8333, 0.5, 0.2633], ["H", 0.0, 0.8333, 0.2633], ["H", 1.0, 0.3333, 0.2633], ["Ti", 0.9612, 0.4253, 0.7611], ["O", 0.2323, 0.0619, 0.8545], ["Ti", 0.2903, 0.165, 0.8947], ["Ti", 0.4379, 0.3829, 0.7874], ["O", 0.87, 0.3491, 0.9053], ["O", 0.6716, 0.1596, 0.7062], ["Ti", 0.1025, 0.2785, 0.7436], ["Ti", 0.0723, 0.0716, 0.8377], ["Ti", 0.0653, 0.7678, 0.7463], ["O", 0.8837, 0.3498, 0.7954], ["O", 0.3636, 0.853, 0.9153], ["O", 0.1449, 0.2478, 0.864], ["O", 0.5359, 0.0533, 0.6512], ["O", 0.3086, 0.3017, 0.7546], ["O", 0.5169, 0.4847, 0.6515], ["O", 0.2055, 0.3664, 0.9618], ["Ti", 0.5707, 0.8126, 0.7635], ["O", 0.8416, 0.6389, 0.843], ["O", 0.2133, 0.9424, 0.7595], ["O", 0.6655, 0.8718, 0.961], ["O", 0.8102, 0.6497, 0.6538], ["O", 0.684, 0.3511, 0.6525], ["O", 0.1702, 0.323, 0.652], ["O", 0.6915, 0.3619, 0.9573], ["O", 0.9328, 0.9491, 0.8589], ["O", 0.2738, 0.2507, 0.8142], ["O", 0.702, 0.0633, 0.8255], ["O", 0.6077, 0.8642, 0.7182], ["Ti", 0.8417, 0.3312, 0.9438], ["O", 0.0786, 0.7462, 0.7074], ["O", 0.0144, 0.0213, 0.6527], ["Ti", 0.15, 0.6762, 0.6761], ["O", 0.4732, 0.6483, 0.9127], ["Ti", 0.4803, 0.6883, 0.8354], ["O", 0.813, 0.4136, 0.7373], ["Ti", 0.4033, 0.1638, 0.8333], ["Ti", 0.4835, 0.822, 0.9363], ["O", 0.4148, 0.5633, 0.7012], ["Ti", 0.4953, 0.7599, 0.6875], ["O", 0.4247, 0.1376, 0.9074], ["Ti", 0.0085, 0.8292, 0.93], ["O", 0.7601, 0.9653, 0.762], ["O", 0.5087, 0.8004, 0.8034], ["Sr", 0.3584, 0.0143, 0.6869], ["O", 0.0184, 0.7181, 0.9065], ["Sr", 0.207, 0.6758, 0.884], ["O", 0.3979, 0.0081, 0.8078], ["O", 0.9842, 0.4724, 0.9609], ["O", 0.1384, 0.4308, 0.763], ["Sr", 0.8988, 0.8414, 0.6918], ["O", 0.6525, 0.9019, 0.9088], ["O", 0.5815, 0.4305, 0.7577], ["Ti", 0.875, 0.2157, 0.8204], ["Sr", 0.7198, 0.4165, 0.8682], ["Ti", 0.8298, 0.9864, 0.9358], ["O", 0.3609, 0.1383, 0.9626], ["Ti", 0.5368, 0.5204, 0.7259], ["O", 0.4327, 0.3193, 0.8612], ["Ti", 0.52, 0.9797, 0.833], ["O", 0.8245, 0.1675, 0.9594], ["O", 0.5247, 0.6357, 0.7552], ["O", 0.9364, 0.3114, 0.8542], ["O", 0.1624, 0.4506, 0.907], ["O", 0.1327, 0.5202, 0.7008], ["Ti", 0.011, 0.2957, 0.89], ["Ti", 0.63, 0.3035, 0.7378], ["Ti", 0.2362, 0.4683, 0.6826], ["O", 0.615, 0.1627, 0.7642], ["O", 0.4146, 0.1383, 0.7363], ["Ti", 0.6938, 0.1955, 0.6671], ["O", 0.5621, 0.3701, 0.7043], ["O", 0.0599, 0.0962, 0.7575], ["O", 0.0106, 0.9195, 0.8093], ["O", 0.4423, 0.8757, 0.7558], ["O", 0.3232, 0.3284, 0.9132], ["Ti", 0.1575, 0.1634, 0.6719], ["O", 0.7536, 0.7876, 0.7986], ["O", 0.8368, 0.1929, 0.6515], ["O", 0.9613, 0.9867, 0.9602], ["O", 0.317, 0.5471, 0.8523], ["O", 0.1649, 0.0052, 0.9153], ["O", 0.6829, 0.6297, 0.7046], ["O", 0.5182, 0.5041, 0.9602], ["O", 0.8788, 0.0478, 0.7031], ["Ti", 0.315, 0.3763, 0.8454], ["O", 0.4573, 0.5148, 0.8146], ["Ti", 0.3089, 0.4646, 0.9321], ["O", 0.1677, 0.0559, 0.7053], ["Ti", 0.8358, 0.7853, 0.8343], ["O", 0.9238, 0.8117, 0.7493], ["O", 0.4714, 0.9677, 0.9605], ["Ti", 0.7684, 0.0651, 0.7251], ["O", 0.4418, 0.8213, 0.8549], ["O", 0.3613, 0.6631, 0.9589], ["O", 0.6127, 0.811, 0.6558], ["O", 0.6701, 0.5582, 0.9063], ["O", 0.8377, 0.8367, 0.9158], ["Ti", 0.2291, 0.1071, 0.7423], ["Ti", 0.6577, 0.498, 0.6713], ["O", 0.9808, 0.1401, 0.812], ["Ti", 0.9029, 0.9212, 0.7771], ["O", 0.1733, 0.2958, 0.7053], ["Ti", 0.3348, 0.0025, 0.9382], ["O", 0.0169, 0.5517, 0.6523], ["O", 0.5154, 0.2929, 0.8051], ["O", 0.3577, 0.798, 0.6914], ["O", 0.1574, 0.8546, 0.9587], ["O", 0.3054, 0.1672, 0.6536], ["O", 0.04, 0.6193, 0.7657], ["O", 0.8351, 0.6668, 0.9594], ["O", 0.9188, 0.2427, 0.7415], ["O", 0.6448, 0.7298, 0.8568], ["Ti", 0.6521, 0.7394, 0.8982], ["O", 0.9372, 0.1374, 0.9095], ["Ti", 0.4343, 0.0244, 0.7666], ["Ti", 0.6737, 0.5199, 0.9436], ["O", 0.1922, 0.8331, 0.6527], ["O", 0.5297, 0.1337, 0.8528], ["O", 0.2928, 0.6132, 0.6533]]}, "structure_after_r2scan": {"lattice_angstrom": [[9.567, 5.524, 0.0], [-9.567, 5.524, 0.0], [0.0, 0.0, 45.763]], "sites_fractional": [["Ga", 0.0014, 0.5049, 0.6137], ["Ga", 0.1698, 0.8325, 0.6135], ["Ga", 0.0001, 0.0002, 0.6125], ["Ga", 0.1681, 0.3343, 0.6118], ["Ga", 0.3288, 0.6614, 0.6139], ["Ga", 0.3314, 0.1677, 0.6131], ["Ga", 0.5022, 0.5004, 0.6119], ["Ga", 0.6586, 0.8301, 0.6163], ["Ga", 0.5032, 0.0043, 0.6122], ["Ga", 0.6691, 0.3361, 0.611], ["Ga", 0.8328, 0.6664, 0.6136], ["Ga", 0.8375, 0.1694, 0.6118], ["N", 0.1683, 0.6671, 0.5983], ["N", 0.3347, 0.0027, 0.5995], ["N", 0.1656, 0.1667, 0.5981], ["N", 0.336, 0.4999, 0.5988], ["N", 0.4953, 0.8322, 0.6002], ["N", 0.4996, 0.3315, 0.5987], ["N", 0.6675, 0.6704, 0.5995], ["N", 0.8291, 0.9963, 0.6005], ["N", 0.6704, 0.1699, 0.5978], ["N", 0.835, 0.5026, 0.5985], ["N", 0.0013, 0.8328, 0.6001], ["N", 0.0032, 0.3383, 0.5992], ["Ga", 0.1671, 0.6667, 0.5564], ["Ga", 0.3334, 0.0003, 0.5567], ["Ga", 0.1667, 0.1667, 0.556], ["Ga", 0.3338, 0.5004, 0.5563], ["Ga", 0.4993, 0.8327, 0.5571], ["Ga", 0.4996, 0.3327, 0.5562], ["Ga", 0.6673, 0.668, 0.5569], ["Ga", 0.832, 0.9986, 0.5571], ["Ga", 0.6671, 0.1671, 0.5558], ["Ga", 0.8343, 0.5009, 0.5562], ["Ga", 0.0003, 0.8328, 0.5569], ["Ga", 0.0006, 0.3348, 0.5565], ["N", 0.0, 0.5, 0.5424], ["N", 0.1667, 0.8333, 0.5424], ["N", 0.0, 0.0, 0.5424], ["N", 0.1667, 0.3333, 0.5424], ["N", 0.3333, 0.6667, 0.5424], ["N", 0.3333, 0.1667, 0.5424], ["N", 0.5, 0.5, 0.5424], ["N", 0.6667, 0.8333, 0.5424], ["N", 0.5, 0.0, 0.5424], ["N", 0.6667, 0.3333, 0.5424], ["N", 0.8333, 0.6667, 0.5424], ["N", 0.8333, 0.1667, 0.5424], ["Ga", 0.0, 0.5, 0.4996], ["Ga", 0.1667, 0.8333, 0.4996], ["Ga", 0.0, 0.0, 0.4996], ["Ga", 0.1667, 0.3333, 0.4996], ["Ga", 0.3333, 0.6667, 0.4996], ["Ga", 0.3333, 0.1667, 0.4996], ["Ga", 0.5, 0.5, 0.4996], ["Ga", 0.6667, 0.8333, 0.4996], ["Ga", 0.5, 0.0, 0.4996], ["Ga", 0.6667, 0.3333, 0.4996], ["Ga", 0.8333, 0.6667, 0.4996], ["Ga", 0.8333, 0.1667, 0.4996], ["N", 0.1667, 0.6667, 0.4856], ["N", 0.3333, 1.0, 0.4856], ["N", 0.1667, 0.1667, 0.4856], ["N", 0.3333, 0.5, 0.4856], ["N", 0.5, 0.8333, 0.4856], ["N", 0.5, 0.3333, 0.4856], ["N", 0.6667, 0.6667, 0.4856], ["N", 0.8333, 1.0, 0.4856], ["N", 0.6667, 0.1667, 0.4856], ["N", 0.8333, 0.5, 0.4856], ["N", 0.0, 0.8333, 0.4856], ["N", 1.0, 0.3333, 0.4856], ["Ga", 0.1667, 0.6667, 0.4428], ["Ga", 0.3333, 1.0, 0.4428], ["Ga", 0.1667, 0.1667, 0.4428], ["Ga", 0.3333, 0.5, 0.4428], ["Ga", 0.5, 0.8333, 0.4428], ["Ga", 0.5, 0.3333, 0.4428], ["Ga", 0.6667, 0.6667, 0.4428], ["Ga", 0.8333, 1.0, 0.4428], ["Ga", 0.6667, 0.1667, 0.4428], ["Ga", 0.8333, 0.5, 0.4428], ["Ga", 0.0, 0.8333, 0.4428], ["Ga", 1.0, 0.3333, 0.4428], ["N", 0.0, 0.5, 0.4289], ["N", 0.1667, 0.8333, 0.4289], ["N", 0.0, 0.0, 0.4289], ["N", 0.1667, 0.3333, 0.4289], ["N", 0.3333, 0.6667, 0.4289], ["N", 0.3333, 0.1667, 0.4289], ["N", 0.5, 0.5, 0.4289], ["N", 0.6667, 0.8333, 0.4289], ["N", 0.5, 0.0, 0.4289], ["N", 0.6667, 0.3333, 0.4289], ["N", 0.8333, 0.6667, 0.4289], ["N", 0.8333, 0.1667, 0.4289], ["Ga", 0.0, 0.5, 0.3861], ["Ga", 0.1667, 0.8333, 0.3861], ["Ga", 0.0, 0.0, 0.3861], ["Ga", 0.1667, 0.3333, 0.3861], ["Ga", 0.3333, 0.6667, 0.3861], ["Ga", 0.3333, 0.1667, 0.3861], ["Ga", 0.5, 0.5, 0.3861], ["Ga", 0.6667, 0.8333, 0.3861], ["Ga", 0.5, 0.0, 0.3861], ["Ga", 0.6667, 0.3333, 0.3861], ["Ga", 0.8333, 0.6667, 0.3861], ["Ga", 0.8333, 0.1667, 0.3861], ["N", 0.1667, 0.6667, 0.3721], ["N", 0.3333, 1.0, 0.3721], ["N", 0.1667, 0.1667, 0.3721], ["N", 0.3333, 0.5, 0.3721], ["N", 0.5, 0.8333, 0.3721], ["N", 0.5, 0.3333, 0.3721], ["N", 0.6667, 0.6667, 0.3721], ["N", 0.8333, 1.0, 0.3721], ["N", 0.6667, 0.1667, 0.3721], ["N", 0.8333, 0.5, 0.3721], ["N", 0.0, 0.8333, 0.3721], ["N", 1.0, 0.3333, 0.3721], ["H", 0.3333, 1.0, 0.3498], ["H", 0.1667, 0.1667, 0.3498], ["H", 0.3333, 0.5, 0.3498], ["H", 0.5, 0.8333, 0.3498], ["H", 0.6667, 0.6667, 0.3498], ["H", 0.6667, 0.1667, 0.3498], ["H", 0.8333, 0.5, 0.3498], ["H", 0.0, 0.8333, 0.3498], ["H", 1.0, 0.3333, 0.3498], ["Ga", 0.0004, 0.498, 0.0003], ["Ga", 0.1654, 0.8341, 0.9991], ["Ga", 0.9969, 0.9991, 0.9998], ["Ga", 0.1691, 0.3345, 0.0006], ["Ga", 0.3351, 0.6649, 0.999], ["Ga", 0.3339, 0.1625, 0.0005], ["Ga", 0.4992, 0.5008, 0.0007], ["Ga", 0.6657, 0.8361, 0.0007], ["Ga", 0.4964, 0.9956, 0.0003], ["Ga", 0.6658, 0.3337, 1.0], ["Ga", 0.8353, 0.6687, 0.0005], ["Ga", 0.8326, 0.1643, 0.0004], ["N", 0.1672, 0.6664, 0.0125], ["N", 0.3312, 0.9952, 0.0151], ["N", 0.1666, 0.1647, 0.0132], ["N", 0.3352, 0.5009, 0.0148], ["N", 0.498, 0.8313, 0.0148], ["N", 0.5003, 0.3331, 0.0138], ["N", 0.6678, 0.6688, 0.0137], ["N", 0.833, 0.0009, 0.0149], ["N", 0.6644, 0.1664, 0.0131], ["N", 0.8331, 0.4998, 0.014], ["N", 1.0, 0.834, 0.014], ["N", 0.0003, 0.3311, 0.0142], ["Ga", 0.1674, 0.6672, 0.0559], ["Ga", 0.3329, 0.9989, 0.057], ["Ga", 0.1665, 0.1662, 0.0563], ["Ga", 0.3338, 0.5007, 0.0569], ["Ga", 0.4994, 0.8328, 0.0568], ["Ga", 0.5001, 0.3333, 0.0566], ["Ga", 0.6669, 0.6673, 0.0565], ["Ga", 0.8334, 0.0002, 0.057], ["Ga", 0.6661, 0.1665, 0.0564], ["Ga", 0.8333, 0.5, 0.0567], ["Ga", 0.0004, 0.8337, 0.0566], ["Ga", 0.0001, 0.3329, 0.0567], ["N", 0.0, 0.5, 0.0707], ["N", 0.1667, 0.8333, 0.0707], ["N", 0.0, 0.0, 0.0707], ["N", 0.1667, 0.3333, 0.0707], ["N", 0.3333, 0.6667, 0.0707], ["N", 0.3333, 0.1667, 0.0707], ["N", 0.5, 0.5, 0.0707], ["N", 0.6667, 0.8333, 0.0707], ["N", 0.5, 0.0, 0.0707], ["N", 0.6667, 0.3333, 0.0707], ["N", 0.8333, 0.6667, 0.0707], ["N", 0.8333, 0.1667, 0.0707], ["Ga", 0.0, 0.5, 0.1135], ["Ga", 0.1667, 0.8333, 0.1135], ["Ga", 0.0, 0.0, 0.1135], ["Ga", 0.1667, 0.3333, 0.1135], ["Ga", 0.3333, 0.6667, 0.1135], ["Ga", 0.3333, 0.1667, 0.1135], ["Ga", 0.5, 0.5, 0.1135], ["Ga", 0.6667, 0.8333, 0.1135], ["Ga", 0.5, 0.0, 0.1135], ["Ga", 0.6667, 0.3333, 0.1135], ["Ga", 0.8333, 0.6667, 0.1135], ["Ga", 0.8333, 0.1667, 0.1135], ["N", 0.1667, 0.6667, 0.1275], ["N", 0.3333, 1.0, 0.1275], ["N", 0.1667, 0.1667, 0.1275], ["N", 0.3333, 0.5, 0.1275], ["N", 0.5, 0.8333, 0.1275], ["N", 0.5, 0.3333, 0.1275], ["N", 0.6667, 0.6667, 0.1275], ["N", 0.8333, 1.0, 0.1275], ["N", 0.6667, 0.1667, 0.1275], ["N", 0.8333, 0.5, 0.1275], ["N", 0.0, 0.8333, 0.1275], ["N", 1.0, 0.3333, 0.1275], ["Ga", 0.1667, 0.6667, 0.1703], ["Ga", 0.3333, 1.0, 0.1703], ["Ga", 0.1667, 0.1667, 0.1703], ["Ga", 0.3333, 0.5, 0.1703], ["Ga", 0.5, 0.8333, 0.1703], ["Ga", 0.5, 0.3333, 0.1703], ["Ga", 0.6667, 0.6667, 0.1703], ["Ga", 0.8333, 1.0, 0.1703], ["Ga", 0.6667, 0.1667, 0.1703], ["Ga", 0.8333, 0.5, 0.1703], ["Ga", 0.0, 0.8333, 0.1703], ["Ga", 1.0, 0.3333, 0.1703], ["N", 0.0, 0.5, 0.1842], ["N", 0.1667, 0.8333, 0.1842], ["N", 0.0, 0.0, 0.1842], ["N", 0.1667, 0.3333, 0.1842], ["N", 0.3333, 0.6667, 0.1842], ["N", 0.3333, 0.1667, 0.1842], ["N", 0.5, 0.5, 0.1842], ["N", 0.6667, 0.8333, 0.1842], ["N", 0.5, 0.0, 0.1842], ["N", 0.6667, 0.3333, 0.1842], ["N", 0.8333, 0.6667, 0.1842], ["N", 0.8333, 0.1667, 0.1842], ["Ga", 0.0, 0.5, 0.227], ["Ga", 0.1667, 0.8333, 0.227], ["Ga", 0.0, 0.0, 0.227], ["Ga", 0.1667, 0.3333, 0.227], ["Ga", 0.3333, 0.6667, 0.227], ["Ga", 0.3333, 0.1667, 0.227], ["Ga", 0.5, 0.5, 0.227], ["Ga", 0.6667, 0.8333, 0.227], ["Ga", 0.5, 0.0, 0.227], ["Ga", 0.6667, 0.3333, 0.227], ["Ga", 0.8333, 0.6667, 0.227], ["Ga", 0.8333, 0.1667, 0.227], ["N", 0.1667, 0.6667, 0.241], ["N", 0.3333, 1.0, 0.241], ["N", 0.1667, 0.1667, 0.241], ["N", 0.3333, 0.5, 0.241], ["N", 0.5, 0.8333, 0.241], ["N", 0.5, 0.3333, 0.241], ["N", 0.6667, 0.6667, 0.241], ["N", 0.8333, 1.0, 0.241], ["N", 0.6667, 0.1667, 0.241], ["N", 0.8333, 0.5, 0.241], ["N", 0.0, 0.8333, 0.241], ["N", 1.0, 0.3333, 0.241], ["H", 0.3333, 1.0, 0.2633], ["H", 0.1667, 0.1667, 0.2633], ["H", 0.3333, 0.5, 0.2633], ["H", 0.5, 0.8333, 0.2633], ["H", 0.6667, 0.6667, 0.2633], ["H", 0.6667, 0.1667, 0.2633], ["H", 0.8333, 0.5, 0.2633], ["H", 0.0, 0.8333, 0.2633], ["H", 1.0, 0.3333, 0.2633], ["Ti", 0.9666, 0.4193, 0.7614], ["O", 0.2232, 0.047, 0.8545], ["Ti", 0.2859, 0.1566, 0.8948], ["Ti", 0.4412, 0.3751, 0.788], ["O", 0.8684, 0.3424, 0.9047], ["O", 0.6777, 0.1574, 0.7069], ["Ti", 0.1082, 0.2749, 0.7433], ["Ti", 0.0601, 0.048, 0.8391], ["Ti", 0.0682, 0.7619, 0.7468], ["O", 0.8898, 0.3396, 0.7955], ["O", 0.3561, 0.8451, 0.9157], ["O", 0.1347, 0.2304, 0.8633], ["O", 0.54, 0.0521, 0.6515], ["O", 0.3151, 0.2948, 0.7545], ["O", 0.5185, 0.4841, 0.6517], ["O", 0.2015, 0.3614, 0.9617], ["Ti", 0.5884, 0.8083, 0.7667], ["O", 0.815, 0.6181, 0.8402], ["O", 0.2202, 0.9371, 0.759], ["O", 0.6616, 0.8679, 0.9613], ["O", 0.8123, 0.6478, 0.6538], ["O", 0.6845, 0.3492, 0.6526], ["O", 0.172, 0.3195, 0.6521], ["O", 0.6905, 0.3584, 0.9571], ["O", 0.9174, 0.9251, 0.8594], ["O", 0.2728, 0.2365, 0.8133], ["O", 0.6911, 0.049, 0.8241], ["O", 0.6229, 0.8621, 0.718], ["Ti", 0.8401, 0.3269, 0.9434], ["O", 0.0805, 0.7395, 0.7081], ["O", 0.0173, 0.0166, 0.6527], ["Ti", 0.1519, 0.6686, 0.6762], ["O", 0.4664, 0.6391, 0.9124], ["Ti", 0.4665, 0.673, 0.8358], ["O", 0.8183, 0.4096, 0.7382], ["Ti", 0.3929, 0.1486, 0.8321], ["Ti", 0.479, 0.8171, 0.9363], ["O", 0.4211, 0.5614, 0.7015], ["Ti", 0.5035, 0.7585, 0.6885], ["O", 0.4204, 0.1297, 0.9075], ["Ti", 0.0037, 0.8221, 0.9302], ["O", 0.7721, 0.9714, 0.7618], ["O", 0.4992, 0.785, 0.8039], ["Sr", 0.3594, 0.0073, 0.6863], ["O", 0.0123, 0.7097, 0.9068], ["Sr", 0.1979, 0.6648, 0.8845], ["O", 0.3924, 0.999, 0.8073], ["O", 0.9815, 0.4689, 0.9606], ["O", 0.1442, 0.4251, 0.7635], ["Sr", 0.9052, 0.837, 0.6922], ["O", 0.6452, 0.8926, 0.9088], ["O", 0.5847, 0.4239, 0.7585], ["Ti", 0.8675, 0.196, 0.8191], ["Sr", 0.6911, 0.3971, 0.8662], ["Ti", 0.8234, 0.9768, 0.9361], ["O", 0.3546, 0.1321, 0.9624], ["Ti", 0.5418, 0.5156, 0.7262], ["O", 0.4197, 0.3045, 0.8617], ["Ti", 0.5101, 0.9666, 0.8332], ["O", 0.8218, 0.1646, 0.9595], ["O", 0.5338, 0.6329, 0.7557], ["O", 0.9238, 0.285, 0.8534], ["O", 0.1563, 0.4385, 0.9064], ["O", 0.1388, 0.5159, 0.701], ["Ti", 0.0023, 0.2833, 0.8897], ["Ti", 0.6346, 0.2991, 0.7383], ["Ti", 0.2436, 0.466, 0.6825], ["O", 0.6149, 0.1678, 0.7665], ["O", 0.4206, 0.1319, 0.735], ["Ti", 0.6963, 0.1952, 0.6676], ["O", 0.5673, 0.3697, 0.7047], ["O", 0.0673, 0.0929, 0.7577], ["O", 0.0022, 0.899, 0.8103], ["O", 0.4662, 0.8814, 0.7567], ["O", 0.3178, 0.3188, 0.9136], ["Ti", 0.1593, 0.1594, 0.672], ["O", 0.7454, 0.7912, 0.7968], ["O", 0.8376, 0.1914, 0.6516], ["O", 0.9568, 0.9797, 0.9603], ["O", 0.3034, 0.5287, 0.8522], ["O", 0.1584, 0.997, 0.9151], ["O", 0.6879, 0.6275, 0.7048], ["O", 0.5187, 0.5009, 0.9602], ["O", 0.8925, 0.0487, 0.7026], ["Ti", 0.3029, 0.3602, 0.8448], ["O", 0.4513, 0.5041, 0.8148], ["Ti", 0.3031, 0.4562, 0.9315], ["O", 0.1704, 0.05, 0.705], ["Ti", 0.8192, 0.7703, 0.8327], ["O", 0.9308, 0.8115, 0.7505], ["O", 0.4675, 0.9624, 0.9605], ["Ti", 0.7752, 0.0592, 0.724], ["O", 0.4276, 0.8067, 0.8549], ["O", 0.3597, 0.6584, 0.959], ["O", 0.6143, 0.8073, 0.6558], ["O", 0.6645, 0.5507, 0.9058], ["O", 0.8299, 0.8276, 0.9164], ["Ti", 0.2362, 0.1028, 0.7417], ["Ti", 0.66, 0.4975, 0.6713], ["O", 0.9693, 0.1127, 0.8113], ["Ti", 0.9125, 0.9273, 0.7776], ["O", 0.1825, 0.2935, 0.7053], ["Ti", 0.3296, 0.9949, 0.9384], ["O", 0.0166, 0.5455, 0.6529], ["O", 0.5215, 0.2925, 0.8083], ["O", 0.3641, 0.7939, 0.6922], ["O", 0.1535, 0.8485, 0.9587], ["O", 0.3073, 0.164, 0.6536], ["O", 0.0463, 0.6146, 0.7664], ["O", 0.8333, 0.6626, 0.9594], ["O", 0.9261, 0.2406, 0.741], ["O", 0.6335, 0.7192, 0.8564], ["Ti", 0.6449, 0.7298, 0.8979], ["O", 0.9304, 0.1269, 0.9096], ["Ti", 0.4382, 0.0182, 0.766], ["Ti", 0.6727, 0.5161, 0.9433], ["O", 0.1949, 0.8264, 0.6529], ["O", 0.517, 0.1175, 0.8531], ["O", 0.291, 0.6089, 0.6533]]}, "definitions": "The barrier for holes is the channel's valence edge less the insulator's, and that for electrons is the insulator's conduction edge less the channel's. By our own rule, the glass's valence edge passes over one filled level for every 20 anions, which in oxides usually puts it 0.2 to 0.7 eV under the highest, and with nitrogen can put it further. Its conduction edge passes over up to as many empty levels that are spread over fewer than ten atoms.", "run_times": ["r²SCAN and HSE06 on the channel's crystal (4 atoms): 11 s on 16 vCPUs (Intel Xeon).", "melt, quench and vibrations of the glass with PET-MAD, 6 runs (104 atoms): 816 to 1,072 s each on 4 vCPUs (Intel Xeon).", "r²SCAN relaxation of the glass in the DFT code, 6 runs (104 atoms): 314 to 592 s each on 16 vCPUs (AMD EPYC, Intel Xeon).", "levels of the glass in the DFT code, once with HSE06 and twice with dielectric-dependent PBE0, 6 runs (104 atoms): 288 to 495 s each on 16 vCPUs (AMD EPYC).", "melt and quench of the insulator on the channel with PET-MAD, 10 runs (287 atoms): 1,360 to 2,589 s each on 16 vCPUs (AMD EPYC).", "r²SCAN relaxation of the stack in the DFT code, 10 runs (377 atoms): 445 to 1,117 s each on 16 vCPUs (AMD EPYC, Intel Xeon)."]}